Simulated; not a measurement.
{"formula": "Zr2Ir3Pt3", "space_group": "Pmmm", "property": "Bader charges", "method": {"name": "r²SCAN, with Bader's analysis of the density", "program": "our DFT code", "known_error": "In our tests on over 100 crystals, our DFT code's and VASP's mean charges of an element differed by 0.01 e in the median, and by about 0.3 e at most, in perchlorates, where our DFT code's match a calculation with all the electrons."}, "notes": ["A Bader charge is not an oxidation state: in a salt it's usually smaller, and in an alloy it also counts how the atoms share the space.", "Our own script averages the atoms' charges, and gives any maximum of the density on a bond between two like atoms of a non-metal or metalloid to those atoms.", "Electrons between the atoms, as in an electride, count as an atom's unless the density has a maximum there.", "The values leave out spin–orbit coupling."], "values": {"mean_charges_e": {"Zr": 1.9, "Ir": -0.59, "Pt": -0.67}, "mean_basin_volumes_Å3": {"Zr": 11.1, "Ir": 17.3, "Pt": 17.4}}, "structure": {"cell": {"a": 3.983, "b": 4.028, "c": 7.877}, "sites": [["Zr", "2q", 0, 0, 0.2464], ["Ir", "1b", 0.5, 0, 0], ["Ir", "1d", 0.5, 0, 0.5], ["Ir", "1e", 0, 0.5, 0], ["Pt", "1g", 0, 0.5, 0.5], ["Pt", "2t", 0.5, 0.5, 0.248]], "relaxed_in": "r²SCAN", "starting_structure": "a calculated one from the Alexandria database"}, "ground_state": {"method": "r²SCAN", "program": "our DFT code", "energy_above_hull_meV_per_atom": 19, "magnetic_order": "none"}, "run_times": {"this_property": ["Our DFT code, r²SCAN single point with Bader charges (8 atoms, 700 k-points): 34 s on 4 vCPUs (AMD EPYC)."]}}